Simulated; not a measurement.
{"formula": "Ca2PtO4", "space_group": "Cmmm", "property": "elastic stiffness", "method": {"name": "r²SCAN, from the stresses under strains of about 1% with the atoms relaxed, at 0 K", "program": "dft", "known_error": "In our tests of r²SCAN on semiconductors and insulators without moments, the bulk modulus was typically 6% from the measured one (167 crystals), and the shear modulus 4%, mostly too high (57)."}, "notes": ["The constants are the independent ones, in Voigt's notation, with x along a and y in the plane of a and b.", "The first three moduli are a polycrystal's, as Hill's means of Reuss's and Voigt's bounds, and they give the sound speeds and the Debye temperature. The hydrostatic bulk modulus is a single crystal's, in the limit of zero pressure. The minimum conductivity is Cahill's estimate of what vibrations alone would carry in the same solid fully disordered, at high temperature, and isn't the crystal's.", "An elastically stable crystal can still have unstable vibrations.", "The values leave out spin–orbit coupling.", "The remaining notes are on the crystal's structure and ground state.", "In our tests on compounds of Rh, Ir, Pd, Pt or Au with oxygen or a halogen, the gap in r²SCAN was typically 30 to 50% narrower than HSE06's, which may itself be too wide."], "caution": "The crystal's structure or ground state is in some doubt; see the notes after the results.", "structure": {"cell": {"a": 6.782, "b": 9.212, "c": 3.229}, "sites": [["Ca", "4e", 0.25, 0.25, 0], ["Pt", "2c", 0.5, 0, 0.5], ["O", "4g", 0.3115, 0, 0], ["O", "4j", 0, 0.2759, 0.5]], "relaxed_in": "r²SCAN", "starting_structure": "a calculated one, made by putting other elements into a structure from the Materials Project or the Crystallography Open Database and relaxing it with the learned potential PET-OMat"}, "values": {"bulk_modulus_GPa": 106, "shear_modulus_GPa": 54.4, "young_modulus_GPa": 139, "poisson_ratio": 0.28, "elastically_stable": true, "elastic_constants_GPa": {"C11": 159, "C12": 59.9, "C13": 58.6, "C22": 214, "C23": 42.6, "C33": 279, "C44": 33.4, "C55": 61.4, "C66": 36.5}, "density_g_per_cm3": 5.58, "hydrostatic_bulk_modulus_GPa": 105, "bulk_modulus_bounds_GPa": [105, 108], "shear_modulus_bounds_GPa": [49.8, 59.0], "universal_anisotropy_index": 0.96, "bulk_over_shear_modulus": 1.96, "young_moduli_along_x_y_z_GPa": [134, 190, 255], "linear_compressibilities_along_x_y_z_per_TPa": [4.33, 3.03, 2.21], "longitudinal_sound_speed_km_per_s": 5.66, "transverse_sound_speed_km_per_s": 3.12, "mean_sound_speed_km_per_s": 3.48, "debye_temperature_K": 426, "minimum_lattice_thermal_conductivity_W_per_m_K": 1.1}, "ground_state": {"method": "r²SCAN", "program": "dft", "energy_above_hull_meV_per_atom": 6, "magnetic_order": "none"}, "notes_on_the_results": {"notes": ["The remaining notes are on the crystal's structure and ground state.", "The crystal lies 6 meV per atom above another structure of this formula, one from OQMD in space group Pbam."]}, "run_times": {"this_property": ["r²SCAN relaxation in a fixed cell for the elastic constants, 6 runs (7 atoms, 225 k-points): from 7 s (4 steps) to 9 s (3 steps) on 16 vCPUs (AMD EPYC), summing to 45 s.", "r²SCAN relaxation in a fixed cell for the elastic constants (7 atoms, 225 k-points, 1 step): 9 s on 4 vCPUs (AMD EPYC).", "Together these used 13 vCPU-minutes."]}}